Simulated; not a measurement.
{"formula": "ScHfFe2", "space_group": "Fm-3m", "property": "Bader charges", "method": {"name": "r²SCAN, with Bader's analysis of the density", "program": "our DFT code", "known_error": "In our tests on over 100 crystals, our DFT code's and VASP's mean charges of an element differed by 0.01 e in the median, and by about 0.3 e at most, in perchlorates, where our DFT code's match a calculation with all the electrons."}, "notes": ["A Bader charge is not an oxidation state: in a salt it's usually smaller, and in an alloy it also counts how the atoms share the space.", "Our own script averages the atoms' charges, and gives any maximum of the density on a bond between two like atoms of a non-metal or metalloid to those atoms.", "Electrons between the atoms, as in an electride, count as an atom's unless the density has a maximum there.", "The values leave out spin–orbit coupling.", "The remaining notes are on the crystal's structure and ground state.", "r²SCAN puts the magnetic metals Cr, Fe and Co too low in energy beside many of their compounds, so one that has been made can seem unstable, most of all where that element is among its competing phases.", "r²SCAN can give a metal moments that are too large, or that the real one lacks, and can choose the wrong order."], "caution": "The crystal's structure or ground state is in some doubt; see the notes after the results.", "values": {"mean_charges_e": {"Sc": 1.41, "Hf": 1.03, "Fe": -1.22}, "mean_basin_volumes_Å3": {"Sc": 10.5, "Hf": 15.7, "Fe": 18.8}}, "structure": {"cell": {"a": 6.343}, "sites": [["Sc", "4a", 0, 0, 0], ["Hf", "4b", 0.5, 0.5, 0.5], ["Fe", "8c", 0.25, 0.25, 0.25]], "relaxed_in": "r²SCAN", "starting_structure": "a calculated one from the Alexandria database"}, "ground_state": {"method": "r²SCAN", "program": "our DFT code", "energy_above_hull_meV_per_atom": 214, "magnetic_order": "antiferromagnetic"}, "notes_on_the_results": {"notes": ["The remaining notes are on the crystal's structure and ground state.", "In its magnetic order, a distortion strains the crystal by up to 0.3%, which is averaged out in the structure that is given."]}, "run_times": {"this_property": ["Our DFT code, r²SCAN single point with Bader charges (8 atoms, 1,728 k-points, spin-polarised): 27 s on 16 vCPUs (AMD EPYC)."]}}